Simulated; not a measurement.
{"formula": "TlMnSbSe3", "space_group": "P2_1/m", "property": "relaxed structure and formation energy", "method": {"name": "r²SCAN+rVV10", "program": "our DFT code"}, "notes": ["A learned potential took the relaxation's first steps, and DFT finished it. No distortion of lower symmetry was looked for, except any that an order of spins or orbitals brings, so the crystal may be unstable against one.", "The values with spin–orbit coupling rest on a further run, with no atom moved and the spins started along c. All the others leave it out. In our tests on six compounds, our DFT code and VASP differed by 0.01 eV per atom on average in the coupling's effect on the formation energy.", "The hull is built from a list of measured and predicted phases of these elements, in the same method. Most of those were relaxed by a learned potential and then loosely by DFT, which in a few left the potential's cell as it was.", "In our tests the cohesive energies of 22 transition metals missed by 0.4 eV per atom on average, and a compound carries its elements' errors in proportion.", "Without spin–orbit coupling, which lowers free atoms of Tl, Pb, Bi and Po, the cohesive energy is too high.", "A label such as Se1 counts that element's sites, in the structure's order.", "Our list of phases has no other structure of this formula, so none was compared.", "Without a U, the gap in r²SCAN+rVV10 of a compound with moments on an open d shell can be several times too narrow.", "With spin–orbit coupling a gap in r²SCAN+rVV10 is usually too narrow, so it needn't be nearer the real one than the gap without.", "r²SCAN+rVV10 can choose the wrong magnetic order, or give one to a crystal that really has none."], "values": {"formation_energy_eV_per_atom": -0.538, "energy_above_hull_meV_per_atom": 31, "cohesive_energy_eV_per_atom": 3.32, "band_gap_eV": 0.98, "gap_is_direct": false, "least_direct_gap_eV": 1.01, "density_g_per_cm3": 5.98, "volume_Å3_per_atom": 28.62, "magnetic_order": "antiferromagnetic", "kind_of_order_is_decided_in_this_method": true, "net_moment_μB_per_formula_unit": 0.0, "formation_energy_with_spin_orbit_eV_per_atom": -0.51, "band_gap_with_spin_orbit_eV": 0.87, "dimensions_of_bonding": 3, "is_polar": false, "nearest_neighbours_Å": {"Mn–Se": 2.51, "Sb–Se": 2.64, "Tl–Se": 3.22}, "neighbours": {"Tl": "7 Se at 3.22 to 3.47 Å", "Mn": "4 Se (1 at 2.51 and 3 at 2.54 Å) and 2 Mn at 2.96 Å [MnSe₄ tetrahedron]", "Sb": "6 Se at 2.64 to 3.30 Å", "Se1": "1 Mn at 2.54 Å, 2 Sb at 2.84 Å and 3 Tl (1 at 3.29 and 2 at 3.36 Å)", "Se2": "3 Sb (1 at 2.64 and 2 at 2.96 Å) and 2 Tl at 3.22 Å", "Se3": "3 Mn (1 at 2.51 and 2 at 2.54 Å), 1 Sb at 3.30 Å and 2 Tl at 3.47 Å"}, "shortest_distances_of_other_pairs_Å": {"Mn–Sb": 3.69, "Tl–Mn": 3.78, "Sb–Sb": 3.97}, "lowest_mixture_of_other_formulas": [{"formula": "TlSbSe2", "space_group": "P2_1/m", "share_of_atoms": 0.667, "formation_energy_eV_per_atom": -0.389, "structure_is_from": "the Materials Project"}, {"formula": "MnSe", "space_group": "P6_3/mmc", "share_of_atoms": 0.333, "formation_energy_eV_per_atom": -0.93, "structure_is_from": "the Materials Project"}], "energy_above_that_mixture_meV_per_atom": 31}, "structure": {"cell": {"a": 8.874, "b": 4.157, "c": 9.541, "beta": 102.64}, "sites": [["Tl", "2e", 0.1838, 0.25, 0.2251], ["Mn", "2e", 0.08, 0.25, 0.5997], ["Sb", "2e", 0.6639, 0.25, 0.1293], ["Se", "2e", 0.1181, 0.25, 0.8718], ["Se", "2e", 0.5665, 0.25, 0.8473], ["Se", "2e", 0.7982, 0.25, 0.4806]], "relaxed_in": "r²SCAN+rVV10", "before_relaxation": {"source": "a calculated one from the Alexandria database", "space_group": "P2_1/m", "cell": {"a": 9.081, "b": 4.219, "c": 9.727, "beta": 102.76}, "sites": [["Tl", "2e", 0.1818, 0.25, 0.227], ["Mn", "2e", 0.088, 0.25, 0.6069], ["Sb", "2e", 0.6597, 0.25, 0.1324], ["Se", "2e", 0.1252, 0.25, 0.8718], ["Se", "2e", 0.5671, 0.25, 0.8519], ["Se", "2e", 0.8017, 0.25, 0.4837]]}}, "notes_on_the_results": {"notes": ["Through its 7 Se, Tl shares faces with 2 Tl, edges with 2 Tl, 3 Mn and 4 Sb, and corners with 3 Mn and 6 Sb. Through its 4 Se, Mn shares edges with 3 Tl, 2 Mn and 2 Sb, and corners with 3 Tl, 2 Mn (Mn–Se–Mn 110°) and 1 Sb. Through its 6 Se, Sb shares edges with 4 Tl, 2 Mn and 4 Sb, and corners with 6 Tl and 1 Mn.", "The formation energy is relative to hcp Tl, antiferromagnetic δ-Mn (lower in r²SCAN+rVV10 than its usual form), rhombohedral Sb and trigonal Se.", "The band gap is indirect, from a point near k = (0.13, 0, −0.3) to a point near k = (0.13, 0, −0.13). At their nearest, the two edges' k-points lie 0.11 Å⁻¹ apart. The least direct gap lies at a point near k = (0.13, 0, −0.21). Here k is in the reciprocal axes of the conventional cell."], "on_the_method": {"known_error": "On compounds with a large volume per atom in our tests, it missed measured formation enthalpies by 0.06 eV per atom and volumes by 1.7% on average. Its competing phases and elements may have used any of our builds. Put on one zero, their energies agreed within 0.13 meV per atom in nine of ten, but about one magnetic run in fifty ended in another state."}}, "run_times": {"relaxation_and_ground_state": ["The learned potential PET-OMat, first guess at the structure, which DFT may not use (12 atoms): 10 s on 4 vCPUs (AMD EPYC).", "Our DFT code, r²SCAN+rVV10 single point, 5 runs (12 atoms, spin-polarised): from 23 s to 40 s (both of those: 36 k-points, light settings) on 4 vCPUs (Intel Xeon), summing to 2.4 min.", "Our DFT code, r²SCAN+rVV10 single point, 9 runs (spin-polarised): from 6 s (24 atoms, 18 k-points, light settings) to 29 s (24 atoms, 24 k-points, light settings) on 16 vCPUs, summing to 2.2 min.", "Our DFT code, r²SCAN+rVV10 relaxation, 4 runs (12 atoms, spin-polarised): from 20 s to 46 s (both of those: 120 k-points, 2 steps) on 16 vCPUs, summing to 2.0 min.", "Our DFT code, r²SCAN+rVV10 single point with band energies, 4 runs (12 atoms, spin-polarised): from 19 s (18 k-points, bands at 16 k-points) to 55 s (120 k-points, bands at 85 k-points) on 16 vCPUs, summing to 2.0 min.", "Our DFT code, r²SCAN+rVV10+SOC single point with band energies, 2 runs (12 atoms, 18 k-points): 22 s (bands at 16 k-points) and 55 s (with a search for the band edges over many further k-points) on 16 vCPUs.", "Together these used 2.2 vCPU-hours."]}}